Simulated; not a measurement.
{"formula": "Pt6Sn2B", "space_group": "C2/m", "property": "optical response and colour of a metal", "method": {"name": "r²SCAN", "program": "dft", "known_error": "In our tests on 21 metals, its reflectance near 633 nm missed the measured one by 4 percentage points in the median, but by 19 to 28 in copper, TiN and AuAl₂, and in an earlier test by 38 in VN."}, "notes": ["The spectrum is that of independent particles, without local fields or spin–orbit coupling. The free electrons' damping isn't calculated, but taken as 0.1 eV. The transitions between bands are smeared by 0.1 eV, and their lifetimes, which would smooth peaks and dips, are left out.", "A reflectance is a flat surface's at normal incidence, and the colour is that of its mirror reflection in daylight. They and ε are means over polarisations. The film is free-standing and has that mean ε, and the sunlight is AM1.5G. The sphere is far smaller than the wavelength, and a value for a range is a mean over photon energy.", "The lowest plasmon is taken as the first energy at which ε₁ rises through zero with an ε₂ under 2, or under 5 if that zero is sharp."], "structure": {"cell": {"a": 9.681, "b": 5.592, "c": 5.825, "beta": 113.22}, "sites": [["Pt", "4i", 0.2786, 0, 0.2415], ["Pt", "8j", 0.0371, 0.2533, 0.2788], ["Sn", "4i", 0.2207, 0, 0.7362], ["B", "2a", 0, 0, 0]], "relaxed_in": "r²SCAN", "starting_structure": "a calculated one from the Alexandria database"}, "values": {"unscreened_plasma_energy_of_free_electrons_eV": 3.97, "least_unscreened_plasma_energy_over_polarisations_eV": 3.06, "polarisation_of_plasmon_and_onset": "in the direction in which the crystal conducts best", "lowest_plasmon_eV": null, "interband_onset_eV": null, "reflectance_percent": {"450 nm": 54, "550 nm": 55, "633 nm": 55, "650 nm": 55}, "permittivity_at_633_nm": {"ε1": 6.6, "ε2": 23}, "interband_ε2": {"0.5 eV": 75, "0.75 eV": 42, "1 eV": 29, "1.25 eV": 27, "1.5 eV": 24, "2 eV": 23, "3 eV": 18, "5 eV": 8.2}, "colour_CIELAB": {"L*": 79, "a*": 0, "b*": 1, "C*": 1}, "sunlight_absorbed_by_an_opaque_piece_percent": 42, "daylight_through_a_10_nm_film_percent": 19, "width_of_hyperbolic_range_eV": 0.0, "absorption_of_a_small_sphere_in_water_um2_per_um3": {"400 to 700 nm": 12, "700 to 1350 nm": 4.3}, "mean_interband_ε2_from_800_to_2500_nm": 36}, "ground_state": {"method": "r²SCAN", "program": "dft", "energy_above_hull_meV_per_atom": 79, "magnetic_order": "none"}, "notes_on_the_results": {"notes": ["The free electrons' plasma energy is 3.97 eV (5.2 at 36° from c, 3.3 at 13° from a and 3.1 along b). The plasmon is given for light polarised in the direction in which the crystal conducts best. That polarisation's ε₁ first rises through zero at 9.55 eV, but with an ε₂ of 3.7 that is too damped to count as a plasmon. With such a loss a zero counts only if its width is under a fifth of its energy, and this one's width is more than that energy. That polarisation has no plasmon up to 24 eV.", "Up to 8 eV, the mean ε₂ of the transitions between bands has a local peak of 83 at 0.4 eV. For light polarised in the direction in which the crystal conducts best, the ε₂ of the transitions between bands is already over 1 at 0.3 eV, the lowest energy that is looked at, so no onset is given.", "At 633 nm, by axis, ε is −6.9 + 17i nearly perpendicular to the ab plane, 13 + 24i at 6° from a and 14 + 26i along b. Depending on the polarisation, the reflectance runs from 52 to 60%, a contrast of 8 points.", "The absorption of a small sphere of it in water has no strong, clear peak between 0.5 and 5 eV, but rises to 57 μm² per μm³ by 5 eV. The sphere's plasmon needs ε₁ near −3.5 and a small ε₂.", "From 0.41 eV to 3.00 eV, ε₁ is negative for one polarisation and positive for another, and that is the widest of several such stretches. But to count as hyperbolic it has to be larger in size than ε₂ in both, and no such range is 0.05 eV wide. Within that stretch it comes nearest at 1.53 eV, where ε is −13 + 24i perpendicular to the ab plane and 12 + 21i along a."]}, "run_times": {"this_property": ["r²SCAN single point with independent-particle optics (9 atoms, 384 k-points, 146 bands, k·p interpolation between the k-points): 3.1 min on 4 vCPUs (AMD EPYC)."]}}